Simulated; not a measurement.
{"formula": "Fr3Cd2Cl7", "space_group": "I4/mmm", "property": "spin–orbit splittings at the band edges", "method": {"name": "r²SCAN with spin–orbit coupling", "program": "dft", "known_error": "In our tests on 11 semiconductors with no atom heavier than tellurium, r²SCAN's split-off energies were typically 5% under the measured ones (in Carrier and Wei, arXiv:cond-mat/0403409), while its gaps are usually too narrow, and its spin splittings have had only one test against measurement (Sakano et al., arXiv:1205.3005)."}, "notes": ["The bands, and so the gap, were made self-consistent with spin–orbit coupling, with no atom moved.", "The crystal has an inversion, which with time reversal keeps every level twofold, so no band's spins are split.", "Coordinates of k are in the reciprocal axes of the conventional cell.", "The remaining notes are on the crystal's structure and ground state.", "Nearly all the compounds of Fr from which the hull is built are copies of like elements' compounds, so a missing competing phase is likelier than usual.", "The gap of a halide in r²SCAN+rVV10 is typically 25 to 35% too narrow, by our tests."], "structure": {"cell": {"a": 5.259, "c": 27.57}, "sites": [["Fr", "2a", 0, 0, 0], ["Fr", "4e", 0, 0, 0.1824], ["Cd", "4e", 0, 0, 0.404], ["Cl", "2b", 0, 0, 0.5], ["Cl", "4e", 0, 0, 0.3104], ["Cl", "8g", 0, 0.5, 0.0933]], "relaxed_in": "r²SCAN+rVV10", "starting_structure": "a guess, made by putting other elements into another crystal's structure, with its cell estimated from like compounds, by learned potentials and a fit to DFT's volumes"}, "values": {"r²SCAN_gap_without_the_coupling_eV": 3.15, "r²SCAN_gap_with_the_coupling_eV": 3.14, "valence_top_at": "zone-boundary point k = (0.5, 0.5, 0)", "conduction_bottom_at": "Γ", "valence_spin_splitting_meV": 0, "valence_spin_splitting_coefficient_α_eV_Å": 0, "conduction_spin_splitting_meV": 0, "conduction_spin_splitting_coefficient_α_eV_Å": 0}, "ground_state": {"method": "r²SCAN+rVV10", "program": "dft", "energy_above_hull_meV_per_atom": 0, "magnetic_order": "none"}, "notes_on_the_results": {"notes": ["Without the coupling, neither edge is a threefold level that lies clear of the other bands, so no split-off energy is given."]}, "run_times": {"this_property": ["r²SCAN single point, 2 runs (12 atoms): 8 s (25 k-points) and 28 s (100 k-points) on 4 vCPUs (Intel Xeon).", "r²SCAN single point with band energies, 2 runs (12 atoms, 25 k-points): 10 s (bands at 10 k-points) and 27 s (bands at 29 k-points) on 4 vCPUs (Intel Xeon).", "r²SCAN+SOC single point with band energies (12 atoms, 25 k-points, with a search for the band edges over many further k-points): 5.5 min on 16 vCPUs (Intel Xeon).", "Together these used 93 vCPU-minutes."]}}